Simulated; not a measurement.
{"formula": "MgNiFeO(PO4)2", "space_group": "Pnma", "property": "Bader charges", "method": {"name": "r²SCAN+U (U = 2.4 eV on Ni and 2.5 eV on Fe), with Bader's analysis of the density", "program": "our DFT code", "known_error": "In our tests on over 100 crystals, our DFT code's and VASP's mean charges of an element differed by 0.01 e in the median, and by about 0.3 e at most, in perchlorates, where our DFT code's match a calculation with all the electrons."}, "notes": ["Sites are numbered by element in the order of the structure's list, and are given only where an element's atoms differ by 0.05 e or more.", "A Bader charge is not an oxidation state: in a salt it's usually smaller, and in an alloy it also counts how the atoms share the space.", "Our own script averages the atoms' charges, and gives any maximum of the density on a bond between two like atoms of a non-metal or metalloid to those atoms.", "The remaining notes are on the crystal's structure and ground state.", "In our tests on oxides, the gap in r²SCAN with a U missed measured ones by 0.5 eV on average, and was about as often too wide as too narrow.", "r²SCAN+U can choose the wrong magnetic order, or give one to a crystal that really has none."], "structure": {"cell": {"a": 13.94, "b": 6.208, "c": 7.129}, "sites": [["Mg", "4c", 0.2193, 0.25, 0.0857], ["Ni", "4a", 0, 0, 0], ["Fe", "4c", 0.1199, 0.25, 0.6438], ["P", "4c", 0.3082, 0.25, 0.6193], ["P", "4c", 0.426, 0.25, 0.1374], ["O", "4c", 0.0008, 0.25, 0.514], ["O", "4c", 0.0537, 0.25, 0.8741], ["O", "4c", 0.2337, 0.25, 0.458], ["O", "4c", 0.2463, 0.25, 0.8006], ["O", "4c", 0.4748, 0.25, 0.3304], ["O", "8d", 0.1337, 0.5381, 0.114], ["O", "8d", 0.1443, 0.5609, 0.6242]], "relaxed_in": "r²SCAN+U (U = 2.4 eV on Ni and 2.5 eV on Fe)", "starting_structure": "a calculated one from the Materials Project"}, "values": {"mean_charges_e": {"Mg": 1.8, "Ni": 1.51, "Fe": 2.02, "P": 3.88, "O": -1.46}, "charges_of_unlike_sites_e": {"P1": 3.86, "P2": 3.91, "O1": -1.5, "O2": -1.01, "O3": -1.49, "O4": -1.53, "O5": -1.46, "O6": -1.53, "O7": -1.53}, "mean_basin_volumes_Å3": {"Mg": 5.5, "Ni": 8.2, "Fe": 7.4, "P": 2.7, "O": 14.2}}, "ground_state": {"method": "r²SCAN+U", "program": "our DFT code", "energy_above_hull_meV_per_atom": 89, "magnetic_order": "antiferromagnetic"}, "run_times": {"this_property": ["Our DFT code, r²SCAN+U single point with Bader charges (112 atoms, 32 k-points, spin-polarised): 20 min on 16 vCPUs (Intel Xeon)."]}}